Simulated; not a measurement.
{"step": "AlH(N(CH3)2)* → Al(N(CH3)2)* + H*", "face": "Ni₂Al₃(10-11)", "about": "Part of a network of reactions for the thermal atomic layer deposition of Ni2Al3 on itself. The slab was cut from the crystal at rev-vdW-DF2's lattice (a = 4.023, c = 4.895 Å), and is 8.5 Å thick, with its lowest 56% of atoms held and Al outermost. In rev-vdW-DF2 it had the lowest surface energy of 27 endings of 9 low-index faces that aren't polar, each in its smallest cell, at chemical potentials midway between those of the film's equilibria with its two neighbouring solids. In rev-vdW-DF2's tests of this slab with Cl, CO and an adatom, a finer k-mesh than the energies' moved an energy of adsorption by up to 0.01 eV (0.9%), a wider cell (where the site was the same) by 0.01 eV (0.9%), and more held layers by 0.04 eV (2.9%), where the percentages are of those energies' mean size.", "method": "Plane-wave PAW DFT in our DFT code. rev-vdW-DF2 made the structures and vibrations, from starts that learned potentials proposed, and r²SCAN+rVV10, optB88-vdW and RPBE are single points on those structures. optB88-vdW is close kin to rev-vdW-DF2, so their agreement shows little, and RPBE has no dispersion, so it binds large fragments too weakly. A star marks what is adsorbed. Each fragment is alone in its cell on a clean face, where a film that grows is crowded and rough. Energies are electronic, with no zero-point energy unless they say so. The slab is Al60Ni30, with its lowest 50 atoms held, in a cell of 1.21 nm² by 25 Å, with a dipole correction. Its k-mesh is 2×2 shifted for structures and 3×3 for energies, which are extrapolated from a Gaussian smearing of 0.2 eV. Each energy had a search for lower electronic states. rev-vdW-DF2's also tested for a magnet, and the other methods have spin only where it found one. Wavenumbers are with the slab held still, so by the reduced mass the stretch of a bond to one of its atoms is too low, by up to about half where that atom is much the lighter. Reactants and products are each at their lowest found, and apart, from runs that aren't among those timed here. Atoms count as bonded within 1.22 times the sum of their covalent radii plus 0.1 Å, and hollows of different stacking aren't told apart.", "search": "The learned potential PET-MAD began 18 scans and 40 guesses with the bonds half made, and refined the lowest, which it also tried at 24 other places. Another learned potential climbed from 32 copies of the lowest tops. DFT tried 4 of the lowest paths, and a lower one may exist. Moves between sites and conformers are taken to be faster than the step. One calculator jumped between all these structures, which is the likely cause of any warning on its trajectory's energy.", "known_errors": ["Against 15 barriers of small molecules on Ru, Rh, Ir and NiAl, derived from measurements (three are those of functionals that match molecular beams, one of them RPBE), the mean absolute error was 0.41 eV (46% of the mean size) in rev-vdW-DF2, 0.50 (55%) in r²SCAN+rVV10, 0.35 (39%) in optB88-vdW and 0.16 (18%) in RPBE. On average rev-vdW-DF2 put the 7 from the gas 0.56 eV (77%) too low, the 5 splittings on the surface 0.29 eV (31%) too low and the 3 recombinations 0.28 eV (22%) too high. In rev-vdW-DF2, 29 differences between them of over 0.2 eV (0.87 on average) were 58% off, and 86% had the right sign. So rev-vdW-DF2 missed our pass mark (0.2 eV and 25%, with differences under 50% off and 85% right in sign). RPBE met it. Trends between faces are barely tested. No measured case had a halogen, a precursor or a large ligand, or was on Mo or a silicide.", "In all 26 whole reactions that were checked against tabulated enthalpies (of metal halides, carbonyls and RuO₄), all four methods put the way from the gaseous precursor to the film too far uphill, by a mean 1.6 to 1.9 eV a molecule (47% to 57% of the mean size). Their spread doesn't show this error, and how it's shared among the steps is unknown.", "A random 162 steps were searched again on PET-MAD alone, about three times as hard and from another seed. In rev-vdW-DF2 its top was over 0.1 eV lower (about 14% of a typical barrier) in 24, and that much higher in 11. Only 10 of the lower ones were converged saddles that lead to the products, and those were at most 0.5 eV lower.", "As a test of the program alone, VASP made r²SCAN+rVV10 single points on the same structures for 1099 steps of smaller fragments without spin. Its barriers differed from our DFT code's by a mean 0.004 eV (0.6% of their mean size), and by at most 0.03."], "outcome": "The top is a saddle that was converged on DFT's forces, with a negative curvature along its mode. DFT relaxations from its two sides gave the structures before and after it. Those could stop at 0.05 eV/Å, so either may be a shelf and no true minimum.", "top_above_the_reactants_eV": {"rev-vdW-DF2": 0.53, "r²SCAN+rVV10": 0.65, "optB88-vdW": 0.54, "RPBE": 0.57, "range": "0.12 eV, 21% of their mean size (0.12 eV without RPBE)"}, "reaction_energy_eV": {"rev-vdW-DF2": 0.09, "r²SCAN+rVV10": 0.09, "optB88-vdW": 0.09, "RPBE": 0.1, "range": "0.01 eV, of values near zero (0.00 eV without RPBE)", "signs": "agree"}, "rates": {"about": "By transition-state theory, at kT/h over the highest in free energy of the top and the two sides, with no tunnelling, diffusion or count of equivalent paths. Where two fragments meet, a constant is per site, and is to be multiplied by both coverages. The adsorbate's atoms vibrate harmonically on a rigid slab, with imaginary modes and those under 50 cm⁻¹ raised to that, which understates the entropy of what is loosely bound.", "°C": [200, 300, 400], "forward": {"rev-vdW-DF2_zero_point_change_to_the_top_eV": -0.05, "rev-vdW-DF2_prefactor_over_the_top_at_300_°C_per_s": "9.4e+12", "log10_rate_constant_per_s": {"rev-vdW-DF2": [7.8, 8.7, 9.4], "r²SCAN+rVV10": [6.6, 7.7, 8.5], "optB88-vdW": [7.8, 8.7, 9.4], "RPBE": [7.4, 8.4, 9.1], "range": [1.2, 1.0, 0.9], "range_without_RPBE": [1.2, 1.0, 0.9]}}, "backward": {"rev-vdW-DF2_zero_point_change_to_the_top_eV": -0.04, "rev-vdW-DF2_prefactor_over_the_top_at_300_°C_per_s": "9.5e+12", "log10_rate_constant_per_s": {"rev-vdW-DF2": [8.6, 9.4, 10.0], "r²SCAN+rVV10": [7.4, 8.4, 9.1], "optB88-vdW": [8.6, 9.4, 9.9], "RPBE": [8.3, 9.2, 9.8], "range": [1.2, 1.0, 0.9], "range_without_RPBE": [1.2, 1.0, 0.9]}}}, "in_rev-vdW-DF2": {"apart": {"AlH(N(CH3)2)*": "Al to 4 Al; N to 1 Al", "Al(N(CH3)2)*": "Al to 4 Al; N to 1 Al", "H*": "H to 1 Al"}, "along_the_path": {"before": {"eV_against_the_top_on_the_structures_mesh": -0.09, "parting_Al1–H11_Å": 2.01, "bonded": "Al to 4 Al; N to 1 Al; H to 1 Al"}, "top": {"eV_against_the_top_on_the_structures_mesh": 0.0, "parting_Al1–H11_Å": 2.88, "bonded": "Al to 4 Al; N to 1 Al; H to 1 Al"}, "after": {"eV_against_the_top_on_the_structures_mesh": -0.45, "parting_Al1–H11_Å": 4.17, "bonded": "Al to 4 Al; N to 1 Al; H to 1 Al"}}, "at_the_top": {"bonds_to_the_slab_Å": {"Al1–Al(s)": [2.69, 2.71, 2.74, 2.8], "N6–Al(s)": [1.98], "H11–Al(s)": [1.66]}, "own_bonds_Å": {"Al1–N6": 2.04, "C2–N6": 1.48, "N6–C7": 1.48}, "bader_charge_e": -1.17, "bader_charges_e": {"Al1": 0.5, "C2": 0.29, "N6": -1.52, "C7": 0.29}, "work_function_eV": {"clean": 3.87, "with_it": 3.77}, "largest_move_of_a_slab_atom_Å": 0.42, "wavenumbers_cm-1": "269i 80 111 123 180 187 203 234 248 268 307 399 472 549 893 1017 1070 1101 1124 1203 1375 1401 1414 1431 1432 1446 1534 2878 2883 2931 2934 2983 2991", "structure_Å": "Al1 0.00 0.00 2.04; C2 2.30 1.61 2.88; H3 2.88 2.56 2.85; H4 2.14 1.34 3.94; H5 2.89 0.82 2.40; N6 1.01 1.77 2.19; C7 0.22 2.81 2.88; H8 -0.76 2.93 2.40; H9 0.06 2.54 3.93; H10 0.76 3.78 2.85; H11 -0.99 -2.68 1.63; Al(s) 1.53 -0.97 0.05; Al(s) -1.64 0.90 0.08; Al(s) 1.00 1.78 0.21; Al(s) -1.09 -1.82 0.21"}}, "run_times": ["a search for a fragment's poses with the learned potential PET-MAD (101 atoms): 613 s on 16 vCPUs (AMD EPYC).", "a search for a step's saddles with the learned potential PET-MAD (101 atoms): 1,031 s on 16 vCPUs (Intel Xeon).", "rev-vdW-DF2 search for a saddle and its ends in our DFT code, with the learned potential PET-MAD choosing the steps, 2 runs (101 atoms): 672 to 794 s each on 16 vCPUs (AMD EPYC, Intel Xeon).", "rev-vdW-DF2 relaxation of a slab in our DFT code (90 atoms): 31 s on 16 vCPUs (AMD EPYC).", "rev-vdW-DF2 single point on a slab in our DFT code, with a search for lower electronic states, 3 runs (90 to 101 atoms): 43 to 650 s each on 16 vCPUs (Intel Xeon).", "r²SCAN+rVV10 single point on a slab in our DFT code, with a search for lower electronic states, 2 runs (90 to 101 atoms): 135 to 141 s each on 16 vCPUs (AMD EPYC).", "optB88-vdW single point on a slab in our DFT code, with a search for lower electronic states, 2 runs (90 to 101 atoms): 32 to 162 s each on 16 vCPUs (AMD EPYC, Intel Xeon).", "RPBE single point on a slab in our DFT code, with a search for lower electronic states, 2 runs (90 to 101 atoms): 42 to 53 s each on 16 vCPUs (AMD EPYC, Intel Xeon).", "searches for saddles and their ends with a learned potential, and not DFT (101 atoms): 12 s on one shared H100.", "rev-vdW-DF2 force constants of an adsorbate by finite differences in our DFT code, 2 runs (101 atoms): 385 to 1,376 s each on 16 vCPUs (AMD EPYC, Intel Xeon)."]}